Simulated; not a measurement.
{"formula": "BaAu2SnSe4", "space_group": "I222", "property": "piezoelectric response", "method": {"name": "r²SCAN+rVV10, from the Berry phases and stresses of strained cells, the Born charges and the vibrations at Γ, at 0 K, with the response to a field in r²SCAN", "program": "dft", "known_error": "In our tests of r²SCAN on three crystals like wurtzite, d₃₃ was 2 to 20% from the measured one, and a soft crystal's coefficients, or those whose electrons' and atoms' parts largely cancel, can be much further off."}, "notes": ["The coefficients are the independent ones of one domain, in Voigt's notation, with x along a and y in the plane of a and b. e is for a held strain, and d for a free crystal. Both change sign in the inverted crystal.", "The values leave out spin–orbit coupling."], "caution": "Some of these results are doubtful; see the notes after them.", "values": {"largest_longitudinal_e_C_per_m2": 0.0, "largest_longitudinal_d_pC_per_N": null, "largest_shear_d_pC_per_N": null, "size_of_hydrostatic_d_pC_per_N": 0.0, "largest_longitudinal_g_mV_m_per_N": null, "largest_thickness_coupling_k2_percent": 0.0, "largest_shear_thickness_coupling_k2_percent": 0.2, "largest_clamped_film_e31f_C_per_m2": 0.08, "largest_harvesting_figure_GPa": 0.06, "e_C_per_m2": {"e14": -0.07, "e25": 0.08, "e36": -0.02}, "d_pC_per_N": null, "elastic_constants_GPa": {"C11": 68.2, "C12": 33.3, "C13": 19.4, "C22": 36.8, "C23": 24.1, "C33": 42.3, "C44": 7.1, "C55": 12.8, "C66": 17.9}}, "structure": {"cell": {"a": 6.83, "b": 8.052, "c": 8.375}, "sites": [["Ba", "2a", 0, 0, 0], ["Au", "4j", 0, 0.5, 0.1757], ["Sn", "2c", 0, 0, 0.5], ["Se", "8k", 0.2136, 0.1829, 0.3209]], "relaxed_in": "r²SCAN+rVV10", "starting_structure": "a calculated one, made by putting other elements into a structure from the Materials Project or the Crystallography Open Database and relaxing it with the learned potential PET-OMat"}, "ground_state": {"method": "r²SCAN+rVV10", "program": "dft", "energy_above_hull_meV_per_atom": 22, "magnetic_order": "none"}, "notes_on_the_results": {"notes": ["Strain coefficients, for a free crystal, as calculated but too unsure to count: d₁₄ = −9.5, d₂₅ = 6.5 and d₃₆ = −1.0 pC/N.", "The longitudinal e is largest in size along (x, y, z) = (0.58, 0.58, 0.58), at 0.00 C/m². Of that, +0.18 comes from the electrons with the atoms held, and −0.18 from the atoms' shifts.", "A plate's most nearly longitudinal thickness vibration has a coupling k² of under 0.1%, however the plate is cut. A shear thickness vibration's k² is up to 0.2%, with the normal along (x, y, z) = (0.54, 0.38, 0.75). Its motion is along (x, y, z) = (−0.35, 0.92, −0.19), with an e of 0.04 C/m² in size and a stiffness at zero field of 8.7 GPa. The static permittivity along that normal is 11.7.", "In a film that its substrate holds in the plane, the transverse coefficient e₃₁,f, which is the charge on its faces for a stretch in the plane, is up to 0.08 C/m² in size, with the film's normal along (x, y, z) = (0.25, 0.95, 0.20). With that normal, e₃₁,f is +0.08 C/m² for a stretch along (x, y, z) = (0.66, −0.32, 0.68), against −0.07 for one across that. Of the +0.08, +0.07 comes from the electrons with the atoms held, and +0.01 from the atoms' shifts. The harvesting figure e₃₁,f²/ε is up to 0.06 GPa, with the normal along (x, y, z) = (0.26, 0.93, 0.24), where the film's relative permittivity is 14.4.", "The strain coefficients d are too unsure to count one by one, since together they would change by more than a quarter with C₁₁, C₂₂, … C₆₆ each 1 GPa stiffer and the vibrations stiffer by their likely error. Most of that change comes from the vibrations, the lowest of which is at 29 cm⁻¹. So stiffened, the largest longitudinal d would be 0.2 pC/N, a plate's largest voltage coefficient g would be 1.4 mV m/N and the largest shear coefficient would be 6.2 pC/N. The crystal isn't polar, so an equal pressure on all sides gives no polarisation.", "No total e here reaches 0.1 C/m², and two programs' values can differ by 0.02 C/m², so e and the figures that follow from it are rough.", "Those oversensitive figures came out as follows: the largest longitudinal d 0.8 pC/N, a plate's largest g 6.9 mV m/N and the largest shear coefficient 9.5 pC/N.", "The remaining notes are on the crystal's structure and ground state.", "The crystal lies 22 meV per atom above another structure of this formula, one built by analogy with a form of BaAu₂SnS₄, in space group C222_1.", "At its size, the gap in r²SCAN+rVV10 is typically 20 to 40% too narrow, by our tests, and can be under half the real one."]}, "run_times": {"this_property": ["r²SCAN+rVV10 finite-difference Γ-point phonons with their ground state (8 atoms, 108 k-points): 45 s on 16 vCPUs (AMD EPYC).", "r²SCAN DFPT permittivity and Born charges with their ground state (8 atoms, 108 k-points, further k-points of its own for the field's response): 33 s on 16 vCPUs (AMD EPYC).", "r²SCAN+rVV10 single point with Berry-phase polarisation (8 atoms, 7×7×7 k-mesh): 24 s on 4 vCPUs (AMD EPYC).", "r²SCAN+rVV10 single point with Berry-phase polarisation, 6 runs (8 atoms, 7×7×7 k-mesh): 11 to 25 s each on 16 vCPUs, summing to 1.8 min.", "Together these used 51 vCPU-minutes."]}}